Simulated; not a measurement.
{"formula": "AgGeIrO6", "space_group": "C2/c", "property": "orbital make-up of the electronic states", "method": {"name": "r²SCAN, with Löwdin's projections of the states", "program": "our DFT code", "known_error": "In our tests on 61 crystals, our DFT code and VASP agreed within 0.05 eV on a centre and 1 point on a share nine times in ten, but another choice of orbitals often changes a share by 10 to 60% of itself, and typically moves a centre by 0.1 eV, or by 0.3 for an early metal's d and 0.7 for a metal's p."}, "notes": ["Our DFT code projects the states on free atoms' orbitals, made orthogonal by Löwdin's method, and our own script averages over energy, so counts and shares are approximate.", "A shell's centre is the mean energy of the middle 80% of its filled states, over all its element's atoms, and its marks are the means around their 10% and 90% points. Its count includes its share of the bonds, so a formally empty shell has one too.", "What a shell has below the lowest energy that is counted, as in the 2s bands of N, O and F, is left out, so its count can be short.", "Energies are from the Fermi level, and states are counted down to −12 eV, or −17 for Ge 4s. A shell may have gaps between its marks, so its centre is a mean and needn't be a level. Weight in a distant band can pull a mark far out, and the centre too.", "Densities of states are of both spins, and are converged to about 5%, except beside narrow peaks and in dips. Those at the Fermi level are averaged over about 0.1 eV, so beside a steep edge they take in its tail.", "The rest of the states lies in shells that aren't named, such as most elements' outer s, or in no orbital, as between the atoms. Most metals' empty p shells aren't projected on, so their neighbours' counts and shares take in part of that weight.", "These states are calculated without spin–orbit coupling, which would split Ir 5d.", "The remaining notes are on the crystal's structure and ground state.", "Without a U, r²SCAN can turn an insulating oxide or halide with moments into a metal.", "The magnetic orders were compared without spin–orbit coupling, which is strong on Ir, and can change which is lowest.", "r²SCAN can give a metal moments that are too large, or that the real one lacks, and can choose the wrong order."], "values": {"filled_shells": {"Ag 4d": {"electrons_per_atom": 9.4, "centre_eV": -2.96, "lower_mark_eV": -5.1, "upper_mark_eV": -1.0}, "Ge 4s": {"electrons_per_atom": 0.6, "centre_eV": -8.01, "lower_mark_eV": -8.9, "upper_mark_eV": -3.8}, "Ge 4p": {"electrons_per_atom": 0.9, "centre_eV": -5.58, "lower_mark_eV": -7.4, "upper_mark_eV": -2.5}, "Ir 5d": {"electrons_per_atom": 6.1, "centre_eV": -5.05, "lower_mark_eV": -7.5, "upper_mark_eV": -0.7}, "O 2p": {"electrons_per_atom": 4.8, "centre_eV": -3.76, "lower_mark_eV": -7.2, "upper_mark_eV": -1.1}}, "states_at_the_fermi_level_per_eV_per_atom": 0.11, "mean_states_per_eV_per_atom_in_ranges_from_the_fermi_level": {"−1.5 to 0 eV": 0.51, "−0.3 to 0 eV": 0.28, "0 to 0.3 eV": 0.21, "0 to 1.5 eV": 0.3}, "shares_at_the_fermi_level_percent": {"O 2p": 51, "Ag 4d": 23, "Ir 5d": 20, "Ge 4s": 1, "Ge 4p": 1, "the rest": 4}, "states_at_the_fermi_level_per_eV_per_atom_of_its_element": {"Ag 4d": 0.22, "Ge 4s": 0.008, "Ge 4p": 0.006, "Ir 5d": 0.19, "O 2p": 0.081}}, "structure": {"cell": {"a": 5.021, "b": 8.823, "c": 9.35, "beta": 92.13}, "sites": [["Ag", "4a", 0, 0, 0], ["Ge", "4e", 0, 0.3173, 0.25], ["Ir", "4e", 0, 0.6509, 0.25], ["O", "8f", 0.1387, 0.4832, 0.3615], ["O", "8f", 0.1899, 0.1709, 0.3639], ["O", "8f", 0.1967, 0.2014, 0.8591]], "relaxed_in": "r²SCAN", "starting_structure": "a calculated one from the Alexandria database"}, "ground_state": {"method": "r²SCAN", "program": "our DFT code", "energy_above_hull_meV_per_atom": 90, "magnetic_order": "antiferromagnetic"}, "notes_on_the_results": {"notes": ["Within 1.5 eV of the Fermi level the density of states, per eV and atom and averaged over about 0.1 eV, is highest (0.66) at −0.50 eV. Within 1.5 eV of the Fermi level it is lowest (0.000) at the upper end of that range.", "The remaining notes are on the crystal's structure and ground state.", "The crystal's relaxation began in space group P-31c with 18 atoms in the primitive cell, and didn't keep that symmetry.", "Spin–orbit coupling takes the ground state's density of states at the Fermi level from 0.11 to 0.15 per eV per atom."]}, "run_times": {"this_property": ["Our DFT code, r²SCAN single point with density of states (36 atoms, 112 k-points, 728-point k-mesh for the density of states, spin-polarised): 6.3 min on 16 vCPUs (AMD EPYC)."]}}